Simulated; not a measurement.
{"formula": "BaZnMn2F8", "space_group": "P2/m", "property": "Bader charges", "method": {"name": "r²SCAN+U (U = 1.7 eV on Mn), with Bader's analysis of the density", "program": "our DFT code", "known_error": "In our tests on over 100 crystals, our DFT code's and VASP's mean charges of an element differed by 0.01 e in the median, and by about 0.3 e at most, in perchlorates, where our DFT code's match a calculation with all the electrons."}, "notes": ["A Bader charge is not an oxidation state: in a salt it's usually smaller, and in an alloy it also counts how the atoms share the space.", "Our own script averages the atoms' charges, and gives any maximum of the density on a bond between two like atoms of a non-metal or metalloid to those atoms.", "The remaining notes are on the crystal's structure and ground state.", "In our tests on five chlorides and bromides, the gap in r²SCAN with a U was up to 1.5 eV too narrow. We have tested no fluoride, whose gap may be several eV too narrow.", "r²SCAN+U can choose the wrong magnetic order, or give one to a crystal that really has none."], "values": {"mean_charges_e": {"Ba": 1.72, "Zn": 1.53, "Mn": 1.65, "F": -0.82}, "mean_basin_volumes_Å3": {"Ba": 23.7, "Zn": 8.9, "Mn": 11.0, "F": 14.9}}, "structure": {"cell": {"a": 4.843, "b": 7.019, "c": 5.118, "beta": 92.03}, "sites": [["Ba", "1a", 0, 0, 0], ["Zn", "1b", 0, 0.5, 0], ["Mn", "2l", 0.5, 0.2702, 0.5], ["F", "2m", 0.4235, 0, 0.722], ["F", "2n", 0.3256, 0.5, 0.7278], ["F", "4o", 0.1665, 0.2987, 0.238]], "relaxed_in": "r²SCAN+U (U = 1.7 eV on Mn)", "starting_structure": "a calculated one from the Alexandria database"}, "ground_state": {"method": "r²SCAN+U", "program": "our DFT code", "energy_above_hull_meV_per_atom": 101, "magnetic_order": "antiferromagnetic"}, "run_times": {"this_property": ["Our DFT code, r²SCAN+U single point with Bader charges (12 atoms, 240 k-points, spin-polarised): 41 s on 16 vCPUs (AMD EPYC)."]}}